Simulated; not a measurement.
{"formula": "Ta2Se", "space_group": "C2/m", "property": "Bader charges", "method": {"name": "r²SCAN, with Bader's analysis of the density", "program": "our DFT code", "known_error": "In our tests on over 100 crystals, our DFT code's and VASP's mean charges of an element differed by 0.01 e in the median, and by about 0.3 e at most, in perchlorates, where our DFT code's match a calculation with all the electrons."}, "notes": ["Sites are numbered by element in the order of the structure's list, and are given only where an element's atoms differ by 0.05 e or more.", "A Bader charge is not an oxidation state: in a salt it's usually smaller, and in an alloy it also counts how the atoms share the space.", "Our own script averages the atoms' charges, and gives any maximum of the density on a bond between two like atoms of a non-metal or metalloid to those atoms.", "Electrons between the atoms, as in an electride, count as an atom's unless the density has a maximum there.", "The values leave out spin–orbit coupling."], "caution": "The crystal's structure or ground state is in some doubt; see the notes after the results.", "structure": {"cell": {"a": 14.067, "b": 3.41, "c": 9.252, "beta": 91.91}, "sites": [["Ta", "4i", 0.0842, 0, 0.1437], ["Ta", "4i", 0.2452, 0, 0.8762], ["Ta", "4i", 0.2797, 0, 0.3764], ["Ta", "4i", 0.4145, 0, 0.0997], ["Se", "4i", 0.0768, 0, 0.6839], ["Se", "4i", 0.3636, 0, 0.6375]], "relaxed_in": "r²SCAN", "starting_structure": "a calculated one from the Alexandria database"}, "values": {"mean_charges_e": {"Ta": 0.52, "Se": -1.04}, "charges_of_unlike_sites_e": {"Ta1": 0.48, "Ta2": 0.35, "Ta3": 0.9, "Ta4": 0.36}, "mean_basin_volumes_Å3": {"Ta": 16.4, "Se": 22.6}}, "ground_state": {"method": "r²SCAN", "program": "our DFT code", "energy_above_hull_meV_per_atom": 47, "magnetic_order": "none"}, "notes_on_the_results": {"notes": ["The remaining notes are on the crystal's structure and ground state.", "Another structure of this formula, a measured one (COD 1540056) in space group P4/nmm, lies 41 meV per atom below the crystal."]}, "run_times": {"this_property": ["Our DFT code, r²SCAN single point with Bader charges (12 atoms, 432 k-points): 29 s on 16 vCPUs (AMD EPYC)."]}}